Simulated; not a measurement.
{"material": "amorphous SiO₂/largely crystalline HfO₂ with an oxide layer of 75% Ba and 25% Ta", "family": "dipole layers between amorphous silica and largely crystalline hafnia", "design": {"dopant": "Ta", "codopant": "Ba", "share": 75}, "added_cations_1e14_per_cm2": {"Ba": 5.44, "Ta": 1.81}, "method": "Learned potentials made this structure. NEP89 quenched the two films, and PET-MAD relaxed them, and then, with every mass set to 25 u, melted the middle of the stack at 5000 K, held it at 3200 K for 4.5 ps, cooled it to 1400 K in 9 ps and then to 100 K, and relaxed it. r²SCAN at 500 eV (PAW, Γ point, dipole correction) then relaxed it for up to 12 steps, towards 0.12 eV/Å. Atoms tagged 0 stayed where the potentials put them, and those tagged 2 moved as one body. The undoped stacks' and crystalline oxides' values were calculated beforehand in the DFT code, with the same PAW files. A threshold shift is the vacuum step of a blank, which is the same stack with a layer of HfO₂, less this stack's.", "check_against_measurements": "This method missed its check: for six elements, differences between mean shifts were 0.32 V off, where 0.25 was allowed and predicting no change gives 0.44. That supports a large change's direction, and not its size. The other quantities are unchecked. No measured shift was compared for Ba.", "limits": "There is no silicon channel, gate metal or fixed charge, and the layer was put at the interface by hand. The potentials have no explicit long-range electrostatics. PET-MAD's energies favour large dipoles more than r²SCAN's do, so it probably exaggerates differences between layers. The slab's free faces can set its gap. The melt's height is fixed by an assumed volume for each oxide, which the added thickness mostly repeats.", "note": "This is one small glass. Its step scatters from glass to glass by 0.6 to 1.2 V, depending on the layer, so only the mean of many is a prediction. A state's shares are as the DFT code divides it among the atoms, and another division would give other shares.", "zero_of_the_shifts": "The blank only adds HfO₂ to HfO₂, which should shift nothing, yet its vacuum step lies 0.26 ± 0.05 V from that of the stack with no layer, for an unknown cause. So the zero of these shifts is unsure by about that much, and those from the blank were mostly more negative than the measured ones.", "threshold_shift_of_all_cells_V": {"mean": -1.09, "standard_error": 0.079, "cells": 127, "mean_from_the_stack_with_no_layer": -0.825}, "r2SCAN": {"vacuum_step_hafnia_less_silica_eV": -2.135, "slab_gap_eV": 3.265, "highest_filled_state_shares": {"Si": 0.05, "O": 0.94, "Hf": 0.0, "Ba": 0.01, "Ta": 0.0}, "lowest_empty_state_shares": {"Si": 0.0, "O": 0.4, "Hf": 0.59, "Ba": 0.0, "Ta": 0.0}, "threshold_shift_V": -0.17, "largest_force_left_eV_per_angstrom": 0.09, "dopants": {"Ba": {"effective_coordination_number": 5.3, "oxygen_bond_angstrom": 2.689, "share_of_its_oxygens_on_Si": 0.69, "share_of_its_oxygens_on_Hf": 0.31}, "Ta": {"effective_coordination_number": 4.95, "oxygen_bond_angstrom": 1.933, "share_of_its_oxygens_on_Si": 0.5, "share_of_its_oxygens_on_Hf": 0.5}}, "Si_O_Si_bridges": 41, "oxygens_on_one_Si": 14, "O_O_bonds": 0}, "structure_from_the_learned_potentials": {"cell_angstrom": [10.5, 10.5, 30.0], "elements": "Si O Si Si Si O O Si O O Si O O O O O Si O Si O O O O Si O Si Si O O O O Si O O O Si Si Si O O O Si Si Si Si O Si O O O O O O Si O O Si O O O O O O O O O Si O O Si O O Hf Hf O O O O Hf O Hf O O O O O O O Hf O O O O Hf Hf O O O Hf Hf O O Hf Hf O O O Hf O O O O O O O Hf Hf O Hf O O O O O O O O Hf O Hf O Hf Hf O O Hf O Hf O Hf O Hf Hf O O Ba O Ba O O Ba Ta O O Ta Ba Ba O O O O Ba O", "tags": "0001010000011000011101010110001101000011101101101010110000110100111010112122212111221112112122221221222122112211222122111122111212112112212211111111111111111111111", "positions_angstrom": [[4.517, 4.554, 6.363], [3.075, 4.313, 7.057], [4.161, 9.939, 6.38], [5.84, 3.218, 12.947], [8.043, 7.101, 6.446], [4.301, 0.383, 10.344], [4.951, 3.144, 5.707], [3.866, 0.668, 8.861], [1.1, 3.578, 8.723], [8.564, 9.489, 8.812], [5.426, 1.963, 6.724], [9.964, 0.438, 11.051], [10.312, 2.564, 12.674], [9.339, 2.092, 8.452], [1.422, 2.11, 6.616], [8.844, 5.83, 5.85], [1.598, 0.598, 7.197], [8.347, 8.917, 11.465], [3.051, 2.198, 13.024], [5.724, 4.65, 12.153], [9.036, 8.365, 6.508], [3.401, 5.244, 11.017], [6.899, 2.22, 7.289], [9.036, 4.953, 14.528], [2.257, 0.732, 8.675], [4.946, 5.699, 11.234], [9.527, 9.395, 10.38], [7.51, 6.721, 7.944], [4.508, 1.939, 8.078], [8.569, 0.456, 6.555], [0.305, 0.181, 13.611], [7.612, 9.048, 12.947], [5.689, 4.797, 7.47], [9.104, 4.9, 12.905], [2.621, 10.382, 6.161], [6.006, 6.187, 8.242], [9.541, 4.578, 6.565], [8.461, 1.982, 7.07], [4.893, 7.078, 12.105], [5.681, 6.015, 9.816], [0.363, 8.59, 10.323], [9.264, 9.726, 7.345], [2.271, 5.116, 12.232], [9.946, 10.06, 14.844], [1.624, 3.633, 7.17], [1.979, 1.318, 12.028], [0.357, 1.113, 12.267], [5.227, 0.574, 5.909], [5.579, 3.391, 14.575], [0.638, 4.596, 6.306], [0.849, 4.784, 11.522], [5.017, 7.252, 7.522], [6.566, 10.217, 12.882], [5.219, 7.425, 13.692], [9.304, 4.631, 8.199], [4.519, 5.859, 5.372], [5.155, 7.275, 5.895], [0.322, 10.137, 7.389], [6.849, 7.735, 13.619], [4.234, 8.593, 14.123], [6.736, 7.377, 5.511], [7.196, 2.533, 12.598], [4.384, 8.617, 5.474], [4.37, 9.854, 8.02], [7.531, 5.301, 15.068], [9.378, 3.569, 10.538], [10.022, 3.986, 11.964], [8.979, 3.137, 6.048], [5.057, 6.219, 14.857], [10.008, 3.449, 9.084], [2.578, 3.768, 13.129], [10.093, 5.944, 15.186], [3.696, 2.986, 23.107], [1.981, 6.572, 20.398], [8.939, 1.575, 22.622], [3.698, 1.614, 24.582], [1.949, 4.104, 22.805], [3.719, 9.844, 17.143], [0.197, 2.989, 23.103], [7.268, 2.801, 20.943], [5.427, 1.704, 20.554], [1.833, 5.195, 18.773], [5.445, 1.575, 22.621], [3.694, 6.873, 24.553], [7.021, 5.544, 20.343], [0.205, 7.95, 20.964], [3.923, 0.346, 20.176], [1.951, 9.36, 22.793], [5.463, 6.902, 20.516], [3.952, 5.567, 20.08], [7.197, 4.434, 24.626], [0.218, 5.474, 20.688], [3.693, 4.431, 24.628], [0.2, 8.244, 23.074], [5.445, 5.582, 24.191], [8.945, 4.101, 22.811], [6.95, 0.373, 20.23], [3.702, 9.67, 24.612], [8.949, 0.319, 24.199], [0.179, 9.283, 19.467], [5.444, 4.102, 22.816], [0.199, 4.434, 24.62], [7.199, 8.24, 23.078], [3.582, 4.026, 18.804], [0.196, 6.874, 24.545], [5.442, 6.829, 22.599], [1.737, 10.48, 18.956], [8.921, 6.533, 20.436], [5.454, 9.358, 22.796], [1.949, 6.833, 22.595], [2.088, 2.64, 18.9], [3.119, 1.455, 14.43], [7.194, 1.616, 24.583], [0.201, 9.671, 24.612], [0.198, 1.615, 24.573], [8.905, 1.361, 20.465], [3.701, 8.241, 23.075], [7.194, 6.874, 24.554], [7.249, 4.069, 18.896], [3.618, 7.956, 20.958], [9.108, 10.46, 18.968], [7.023, 9.575, 17.179], [8.941, 6.83, 22.596], [7.203, 9.67, 24.617], [9.054, 5.141, 18.835], [3.628, 2.772, 20.993], [0.19, 0.222, 20.902], [1.948, 5.582, 24.184], [0.13, 3.161, 17.222], [7.194, 2.987, 23.109], [0.182, 2.723, 20.806], [7.33, 9.283, 19.012], [8.946, 5.581, 24.186], [1.865, 7.951, 18.916], [8.998, 7.928, 18.942], [5.452, 0.319, 24.2], [1.952, 1.577, 22.62], [0.23, 3.989, 19.163], [8.949, 9.359, 22.794], [1.952, 0.32, 24.198], [5.414, 8.303, 19.074], [1.99, 1.363, 20.483], [3.532, 9.256, 18.925], [7.268, 8.008, 20.943], [9.375, 0.796, 15.82], [2.026, 7.034, 15.454], [2.241, 6.468, 13.063], [6.784, 1.043, 10.717], [0.332, 9.159, 15.81], [7.227, 3.159, 16.878], [5.425, 0.206, 15.186], [5.79, 4.768, 15.901], [4.135, 4.32, 16.903], [5.41, 3.043, 19.042], [9.003, 2.475, 16.614], [2.72, 8.915, 11.498], [1.87, 1.083, 16.493], [8.802, 2.587, 18.814], [9.215, 3.401, 15.043], [4.569, 2.29, 12.406], [6.441, 5.465, 17.609], [8.328, 7.46, 16.3], [8.718, 9.25, 14.171]]}, "structure_after_r2SCAN": {"cell_angstrom": [10.5, 10.5, 30.0], "elements": "Si O Si Si Si O O Si O O Si O O O O O Si O Si O O O O Si O Si Si O O O O Si O O O Si Si Si O O O Si Si Si Si O Si O O O O O O Si O O Si O O O O O O O O O Si O O Si O O Hf Hf O O O O Hf O Hf O O O O O O O Hf O O O O Hf Hf O O O Hf Hf O O Hf Hf O O O Hf O O O O O O O Hf Hf O Hf O O O O O O O O Hf O Hf O Hf Hf O O Hf O Hf O Hf O Hf Hf O O Ba O Ba O O Ba Ta O O Ta Ba Ba O O O O Ba O", "tags": "0001010000011000011101010110001101000011101101101010110000110100111010112122212111221112112122221221222122112211222122111122111212112112212211111111111111111111111", "positions_angstrom": [[4.517, 4.554, 6.363], [3.075, 4.313, 7.057], [4.161, 9.939, 6.38], [5.699, 3.441, 12.776], [8.043, 7.101, 6.446], [4.311, 0.432, 10.344], [4.951, 3.144, 5.707], [3.866, 0.668, 8.861], [1.1, 3.578, 8.723], [8.564, 9.489, 8.812], [5.426, 1.963, 6.724], [9.824, 0.536, 11.026], [10.234, 2.704, 12.67], [9.339, 2.092, 8.452], [1.422, 2.11, 6.616], [8.844, 5.83, 5.85], [1.598, 0.598, 7.197], [8.343, 8.906, 11.403], [2.963, 2.38, 12.698], [5.614, 4.944, 12.172], [9.036, 8.365, 6.508], [3.307, 5.421, 10.919], [6.899, 2.22, 7.289], [8.809, 5.238, 14.244], [2.257, 0.732, 8.675], [4.835, 5.904, 11.167], [9.483, 9.459, 10.338], [7.51, 6.721, 7.944], [4.508, 1.939, 8.078], [8.569, 0.456, 6.555], [0.327, 0.325, 13.528], [7.547, 9.256, 12.787], [5.689, 4.797, 7.47], [8.972, 5.113, 12.641], [2.621, 10.382, 6.161], [6.006, 6.187, 8.242], [9.541, 4.578, 6.565], [8.461, 1.982, 7.07], [4.775, 7.347, 11.923], [5.668, 6.059, 9.797], [0.358, 8.732, 10.284], [9.264, 9.726, 7.345], [2.153, 5.275, 12.101], [9.846, 10.321, 14.748], [1.624, 3.633, 7.17], [1.839, 1.536, 11.748], [0.264, 1.259, 12.168], [5.227, 0.574, 5.909], [5.361, 3.539, 14.399], [0.638, 4.596, 6.306], [0.75, 4.883, 11.376], [5.017, 7.252, 7.522], [6.559, 10.451, 12.576], [5.062, 7.716, 13.508], [9.304, 4.631, 8.199], [4.519, 5.859, 5.372], [5.155, 7.275, 5.895], [0.322, 10.137, 7.389], [6.69, 8.038, 13.522], [4.068, 8.876, 13.919], [6.736, 7.377, 5.511], [7.067, 2.759, 12.47], [4.384, 8.617, 5.474], [4.37, 9.854, 8.02], [7.288, 5.576, 14.72], [9.305, 3.529, 10.502], [9.935, 4.092, 11.874], [8.979, 3.137, 6.048], [4.844, 6.478, 14.6], [10.008, 3.449, 9.084], [2.46, 3.917, 12.985], [9.848, 6.232, 14.926], [3.517, 3.585, 22.652], [1.812, 7.161, 19.939], [8.761, 2.174, 22.167], [3.52, 2.213, 24.127], [1.77, 4.703, 22.35], [3.684, 10.565, 16.81], [0.019, 3.588, 22.648], [7.08, 3.377, 20.514], [5.242, 2.225, 20.123], [1.663, 5.752, 18.333], [5.266, 2.174, 22.166], [3.515, 7.473, 24.098], [6.853, 6.124, 19.943], [0.047, 8.553, 20.476], [3.72, 0.9, 19.813], [1.772, 9.96, 22.338], [5.285, 7.472, 20.067], [3.764, 6.15, 19.672], [7.018, 5.034, 24.171], [0.051, 6.058, 20.248], [3.514, 5.031, 24.172], [0.021, 8.843, 22.618], [5.266, 6.181, 23.736], [8.766, 4.7, 22.356], [6.78, 0.945, 19.773], [3.524, 10.269, 24.156], [8.771, 0.918, 23.744], [0.012, 9.828, 18.908], [5.266, 4.701, 22.36], [0.02, 5.033, 24.165], [7.021, 8.84, 22.623], [3.394, 4.539, 18.48], [0.017, 7.473, 24.09], [5.263, 7.428, 22.144], [1.578, 11.044, 18.498], [8.753, 7.104, 20.004], [5.275, 9.958, 22.341], [1.77, 7.433, 22.14], [1.873, 3.198, 18.508], [3.084, 1.547, 14.037], [7.015, 2.215, 24.128], [0.022, 10.271, 24.156], [0.02, 2.214, 24.118], [8.742, 1.887, 20.05], [3.522, 8.84, 22.62], [7.015, 7.473, 24.099], [7.074, 4.573, 18.573], [3.443, 8.546, 20.512], [8.929, 11.039, 18.496], [6.921, 10.013, 16.732], [8.762, 7.429, 22.141], [7.024, 10.27, 24.162], [8.859, 5.697, 18.42], [3.447, 3.366, 20.536], [0.009, 0.766, 20.408], [1.769, 6.181, 23.729], [-0.064, 3.654, 16.84], [7.015, 3.587, 22.653], [0.006, 3.297, 20.408], [7.175, 9.831, 18.574], [8.768, 6.181, 23.731], [1.734, 8.497, 18.425], [8.814, 8.477, 18.51], [5.273, 0.919, 23.745], [1.774, 2.177, 22.165], [0.054, 4.548, 18.748], [8.77, 9.958, 22.339], [1.773, 0.919, 23.742], [5.248, 8.864, 18.63], [1.791, 1.903, 20.049], [3.372, 9.844, 18.504], [7.088, 8.597, 20.5], [9.33, 1.163, 15.579], [1.796, 7.236, 15.312], [2.087, 6.612, 12.946], [6.794, 1.325, 10.504], [0.107, 9.423, 15.826], [7.059, 3.583, 16.607], [5.379, 0.563, 14.811], [5.59, 5.034, 15.608], [3.877, 4.649, 16.552], [5.231, 3.558, 18.646], [8.832, 2.831, 16.351], [2.64, 9.115, 11.434], [1.81, 1.727, 16.072], [8.674, 3.149, 18.475], [8.962, 3.69, 14.752], [4.461, 2.584, 12.066], [6.169, 5.886, 17.273], [8.078, 7.724, 16.033], [8.625, 9.535, 14.026]]}, "run_times": ["melt and quench of 2 cells with the learned potential PET-MAD, 64 runs (163 atoms): 2,052 to 5,131 s each on 4 vCPUs (AMD EPYC, Intel Xeon).", "r²SCAN relaxation, 128 runs (163 atoms): 124 to 1,197 s each on 16 vCPUs (AMD EPYC, Intel Xeon).", "HSE06 single point, 4 runs (163 atoms): 412 to 1,347 s each on 16 vCPUs (AMD EPYC, Intel Xeon)."]}